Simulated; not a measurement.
{"formula": "HfCo2", "space_group": "Fd-3m", "property": "relaxed structure and ground state", "method": {"name": "rev-vdW-DF2", "program": "VASP 6.6.1", "in_general": "The crystal is relaxed with density functional theory in VASP, a plane-wave PAW code, using rev-vdW-DF2, a nonlocal van der Waals functional, with spin. DFT starts from a learned potential's guess (PET-MAD or PET-OMat) where that lies near the starting structure, and from the starting structure too where the guess goes far. A few collinear magnetic orders are tried wherever a moment survives, and the relaxation keeps the starting symmetry unless such an order lowers it. All this is at 0 K, for perfectly ordered crystals, without zero-point energy, spin–orbit coupling or a Hubbard U. VASP gives the energies, forces and stresses, and our own optimiser moves the atoms and the cell, with the stress corrected for the finite cutoff.", "caveats": ["This functional's exchange is a GGA's, which makes a magnetic insulator's gap far too narrow, or closes it. In our test rev-vdW-DF2 gave NiCl₂ 1.0 eV, where HSE06 gave 4.2."]}, "notes": ["This functional's exchange is a GGA's, which makes a magnetic insulator's gap far too narrow, or closes it. In our test rev-vdW-DF2 gave NiCl₂ 1.0 eV, where HSE06 gave 4.2."], "caution": "Some of these results are doubtful; see the notes after them.", "structure": {"origin_choice": 2, "cell": {"a": 6.81}, "sites": [["Hf", "8a", 0.125, 0.125, 0.125], ["Co", "16d", 0.5, 0.5, 0.5]], "relaxed_in": "rev-vdW-DF2", "starting_structure": "a measured one from the Crystallography Open Database", "before_relaxation": {"space_group": "Fd-3m", "origin_choice": 2, "cell": {"a": 6.898}, "sites": [["Hf", "8a", 0.125, 0.125, 0.125], ["Co", "16d", 0.5, 0.5, 0.5]]}}, "values": {"volume_Å3_per_atom": 13.16, "density_g_per_cm3": 12.47, "formation_energy_eV_per_atom": -0.393, "band_gap_eV": 0.0, "magnetic_order": "ferromagnetic", "net_spin_moment_μB_per_formula_unit": 0.6, "largest_atomic_spin_moment_μB": 0.35}, "measured": ["Measured at an unlisted temperature: a = 6.898 Å (Buschow et al., Journal of the Less-Common Metals 59, 61, 1978; COD 1524140). The relaxed volume is 3.8% smaller."], "notes_on_the_results": {"notes": ["Relaxed HfCo₂: space group Fd-3m, 6 atoms in the primitive cell, 13.16 Å³ per atom, 12.47 g/cm³", "Neighbours: Hf has 12 Co at 2.82 Å and 4 Hf at 2.95 Å. Co has 6 Co at 2.41 Å and 6 Hf at 2.82 Å [icosahedron].", "Formation energy: −0.393 eV per atom, from hcp Hf (space group P6_3/mmc) and ferromagnetic hcp Co (space group P6_3/mmc).", "Magnetism: undecided, since the lowest states are too close to rank with confidence. One has no moments, and the results here are for another, which is ferromagnetic, with a net moment of 0.60 μB per formula unit (μ₀M = 0.177 T). The moments within atomic spheres, whose radii are about 0.4 of each atom's shortest bond and so grow with it, are Hf −0.06, Co 0.35 μB. DFT often gives a metal weak moments that the real one lacks, so these may not be real.", "This is the lowest state found from seven collinear starts. With the full k-points, and relaxed only where that promised a gain, the best other state, which has no moments, lies 2.2 meV per Co higher.", "Band gap (rev-vdW-DF2): none, so it is a metal. The density of states at the Fermi level, averaged over about 0.1 eV, is 1.30 per eV per atom. Its spin polarisation is 15%, in favour of the majority spin."]}, "run_times": {"this_calculation": ["VASP, rev-vdW-DF2 single point, 13 runs: from 42 s (6 atoms, 7×7×7 k-mesh, light settings) to 9.5 min (12 atoms, 256 k-points, spin-polarised, light settings) on 16 vCPUs, summing to 34 min.", "The learned potential PET-OMat, finite-difference Hessian to precondition DFT's relaxation, 2 runs (6 atoms): 8 to 10 s each on 4 vCPUs (AMD EPYC).", "VASP, rev-vdW-DF2 relaxation, 2 runs (6 atoms, 6×6×6 k-mesh, spin-polarised, 3 steps): 4.3 to 4.6 min each on 16 vCPUs.", "VASP, rev-vdW-DF2 single point with band energies (6 atoms, 8×8×8 k-mesh, bands at 68 k-points, spin-polarised): 2.9 min on 16 vCPUs (AMD EPYC).", "Together these used 12 vCPU-hours."]}}